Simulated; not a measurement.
{"formula": "C18H16CoN6O2S2", "space_group": "P-1", "property": "band gap", "method": {"name": "HSE06, without phonons or spin–orbit coupling", "program": "dft", "known_error": "In our tests on 44 magnetic insulators of 3d metals, HSE06 missed the measured gap, mostly an edge of absorption, by 0.7 eV on average, and was usually too wide."}, "notes": ["Excitations within a partly filled d shell can absorb light far below this gap.", "Coordinates of k are in the reciprocal axes of the conventional cell.", "The remaining notes are on the crystal's structure and ground state.", "r²SCAN+rVV10 can choose the wrong magnetic order, or give one to a crystal that really has none."], "caution": "The crystal's structure or ground state is in some doubt; see the notes after the results.", "values": {"band_gap_eV": 3.01, "gap_type": "direct", "valence_top_at": "zone-boundary point k = (0, 0.5, 0)", "conduction_bottom_at": "zone-boundary point k = (0, 0.5, 0)", "least_direct_gap_eV": 3.01}, "structure": {"cell": {"a": 7.577, "b": 7.699, "c": 9.423, "alpha": 101.43, "beta": 99.26, "gamma": 117.08}, "sites": [["Co", "1a", 0, 0, 0], ["C", "2i", 0.0225, 0.853, 0.3955], ["C", "2i", 0.1729, 0.3798, 0.2931], ["C", "2i", 0.2087, 0.0483, 0.5067], ["C", "2i", 0.2201, 0.7612, 0.0546], ["C", "2i", 0.2492, 0.15, 0.7832], ["C", "2i", 0.3774, 0.721, 0.0977], ["C", "2i", 0.4012, 0.9188, 0.7756], ["C", "2i", 0.428, 0.115, 0.8161], ["C", "2i", 0.4318, 0.1067, 0.1761], ["O", "2i", 0.1963, 0.2122, 0.8929], ["N", "2i", 0.0946, 0.2348, 0.1847], ["N", "2i", 0.1532, 0.1149, 0.6403], ["N", "2i", 0.2454, 0.9501, 0.0915], ["H", "2i", 0.0226, 0.2734, 0.5559], ["H", "2i", 0.0586, 0.8105, 0.2917], ["H", "2i", 0.0677, 0.6409, 0.9836], ["H", "2i", 0.2517, 0.7864, 0.7108], ["H", "2i", 0.2591, 0.1717, 0.4552], ["H", "2i", 0.3367, 0.022, 0.5387], ["H", "2i", 0.3489, 0.5653, 0.062], ["H", "2i", 0.4471, 0.2574, 0.2041], ["S", "2i", 0.2797, 0.5757, 0.4429]], "relaxed_in": "r²SCAN+rVV10", "starting_structure": "a measured one from the Crystallography Open Database"}, "ground_state": {"method": "r²SCAN+rVV10", "program": "dft", "energy_above_hull_meV_per_atom": 227, "band_gap_eV": 1.45, "magnetic_order": "ferromagnetic", "kind_of_order_is_decided_in_this_method": false}, "notes_on_the_results": {"notes": ["Both edges belong to the minority spin.", "The valence bands are as high at the zone-boundary point k = (0, 0, 0.5), to within 0.01 eV.", "The remaining notes are on the crystal's structure and ground state.", "The magnetic order is undecided, since the lowest states are too close to rank with confidence. The spins lie 7.6 Å or more apart and hardly couple, so they would be paramagnetic at all but the lowest temperatures."]}, "run_times": {"this_property": ["HSE06 single point with band energies (45 atoms, 18 k-points, bands at 7 k-points, spin-polarised): 3.0 min on 16 vCPUs (AMD EPYC)."]}}